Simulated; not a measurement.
{"step": "AlBrCl3* → AlCl3* + Br*", "face": "γ-TiAl(110)", "about": "Part of a network of reactions for the thermal atomic layer deposition of TiAl on itself. The slab was cut from the crystal at rev-vdW-DF2's lattice (a = 2.808, c = 4.064 Å), and is 8.4 Å thick, with its lowest 57% of atoms held and Al outermost. Its indices are those of the usual four-atom cell, whose a is √2 times that one. In rev-vdW-DF2 it had the lowest surface energy, by only 1 to 3%, of 8 endings of 5 low-index faces that aren't polar, each in its smallest cell, at chemical potentials midway between those of the film's equilibria with its two neighbouring solids. In rev-vdW-DF2's tests of this slab with Cl, CO and an adatom, a finer k-mesh than the energies' moved an energy of adsorption by up to 0.02 eV (1.3%), a wider cell (where the site was the same) by 0.02 eV (1.4%), and more held layers by 0.09 eV (6.0%), where the percentages are of those energies' mean size. The film is taken to be this form of the crystal, though it may grow in another, or be amorphous. The clean slab has no moment in rev-vdW-DF2, but r²SCAN+rVV10 has a magnetic state that is 5 meV an atom lower, which isn't used.", "method": "Plane-wave PAW DFT in our DFT code. rev-vdW-DF2 made the structures and vibrations, from starts that learned potentials proposed, and r²SCAN+rVV10, optB88-vdW and RPBE are single points on those structures. optB88-vdW is close kin to rev-vdW-DF2, so their agreement shows little, and RPBE has no dispersion, so it binds large fragments too weakly. A star marks what is adsorbed. Each fragment is alone in its cell on a clean face, where a film that grows is crowded and rough. Energies are electronic, with no zero-point energy unless they say so. The slab is Al48Ti36, with its lowest 48 atoms held, in a cell of 1.37 nm² by 27.5 Å, with a dipole correction. Its k-mesh is 2×2 shifted for structures and 3×3 for energies, which are extrapolated from a Gaussian smearing of 0.2 eV. Each energy had a search for lower electronic states. rev-vdW-DF2's also tested for a magnet, and the other methods have spin only where it found one. Wavenumbers are with the slab held still, so by the reduced mass the stretch of a bond to one of its atoms is too low, by up to about half where that atom is much the lighter. Reactants and products are each at their lowest found, and apart, from runs that aren't among those timed here. For a metal complex that any cycle doses, a whole silane, H2, O2, O3 and N2O, that is only among the forms in which it lands from the gas. Atoms count as bonded within 1.22 times the sum of their covalent radii plus 0.1 Å, and hollows of different stacking aren't told apart.", "search": "The learned potential PET-MAD began 18 scans and 40 guesses with the bonds half made, and refined the lowest, which it also tried at 24 other places. Another learned potential climbed from 32 copies of the lowest tops. DFT tried 4 of the lowest paths, and a lower one may exist. Moves between sites and conformers are taken to be faster than the step. One calculator jumped between all these structures, which is the likely cause of any warning on its trajectory's energy.", "known_errors": ["Against 15 barriers of small molecules on Ru, Rh, Ir and NiAl, derived from measurements (three are those of functionals that match molecular beams, one of them RPBE), the mean absolute error was 0.41 eV (46% of the mean size) in rev-vdW-DF2, 0.50 (55%) in r²SCAN+rVV10, 0.35 (39%) in optB88-vdW and 0.16 (18%) in RPBE. On average rev-vdW-DF2 put the 7 from the gas 0.56 eV (77%) too low, the 5 splittings on the surface 0.29 eV (31%) too low and the 3 recombinations 0.28 eV (22%) too high. In rev-vdW-DF2, 29 differences between them of over 0.2 eV (0.87 on average) were 58% off, and 86% had the right sign. So rev-vdW-DF2 missed our pass mark (0.2 eV and 25%, with differences under 50% off and 85% right in sign). RPBE met it. Trends between faces are barely tested. No measured case had a halogen, a precursor or a large ligand, or was on Mo or a silicide.", "In all 26 whole reactions that were checked against tabulated enthalpies (of metal halides, carbonyls and RuO₄), all four methods put the way from the gaseous precursor to the film too far uphill, by a mean 1.6 to 1.9 eV a molecule (47% to 57% of the mean size). Their spread doesn't show this error, and how it's shared among the steps is unknown.", "A random 162 steps were searched again on PET-MAD alone, about three times as hard and from another seed. In rev-vdW-DF2 its top was over 0.1 eV lower (about 14% of a typical barrier) in 24, and that much higher in 11. Only 10 of the lower ones were converged saddles that lead to the products, and those were at most 0.5 eV lower.", "As a test of the program alone, VASP made r²SCAN+rVV10 single points on the same structures for 1099 steps of smaller fragments without spin. Its barriers differed from our DFT code's by a mean 0.004 eV (0.6% of their mean size), and by at most 0.03."], "outcome": "The top is a saddle that was converged on DFT's forces, with a negative curvature along its mode. DFT relaxations from its two sides gave the structures before and after it. Those could stop at 0.05 eV/Å, so either may be a shelf and no true minimum.", "top_above_the_reactants_eV": {"r²SCAN+rVV10": 0.92, "optB88-vdW": 0.79, "RPBE": 0.7}, "reaction_energy_eV": {"rev-vdW-DF2": -0.34, "r²SCAN+rVV10": -0.35, "optB88-vdW": -0.35, "RPBE": -0.45, "range": "0.11 eV, 30% of their mean size (0.01 eV without RPBE)", "signs": "agree"}, "rates": {"about": "By transition-state theory, at kT/h over the highest in free energy of the top and the two sides, with no tunnelling, diffusion or count of equivalent paths. Where two fragments meet, a constant is per site, and is to be multiplied by both coverages. The adsorbate's atoms vibrate harmonically on a rigid slab, with imaginary modes and those under 50 cm⁻¹ raised to that, which understates the entropy of what is loosely bound.", "°C": [200, 300, 400], "forward": {"rev-vdW-DF2_zero_point_change_to_the_top_eV": 0.01, "rev-vdW-DF2_prefactor_over_the_top_at_300_°C_per_s": "4.9e+12", "log10_rate_constant_per_s": {"rev-vdW-DF2": [3.5, 5.1, 6.2], "r²SCAN+rVV10": [2.9, 4.6, 5.8], "optB88-vdW": [4.2, 5.7, 6.7], "RPBE": [5.2, 6.5, 7.4], "range": [2.3, 1.9, 1.6], "range_without_RPBE": [1.3, 1.1, 0.9]}}, "backward": {"rev-vdW-DF2_zero_point_change_to_the_top_eV": 0.0, "rev-vdW-DF2_prefactor_over_the_top_at_300_°C_per_s": "1.6e+12", "log10_rate_constant_per_s": {"rev-vdW-DF2": [-0.6, 1.6, 3.2], "r²SCAN+rVV10": [-1.3, 1.1, 2.7], "optB88-vdW": [0.0, 2.1, 3.6], "RPBE": [-0.1, 2.1, 3.6], "range": [1.3, 1.0, 0.9], "range_without_RPBE": [1.3, 1.0, 0.9]}}}, "in_rev-vdW-DF2": {"apart": {"AlBrCl3*": "Al to 4 Al and 1 Ti; Br to 1 Al; Cl to 1 Al (×3)", "AlCl3*": "Al to 4 Al and 1 Ti; Cl to 1 Al (×2)", "Br*": "Br to 2 Al"}, "along_the_path": {"before": {"eV_against_the_top_on_the_structures_mesh": -0.62, "parting_Al1–Br2_Å": 2.36, "bonded": "Br to 1 Al; Cl to 1 Al (×2)"}, "top": {"eV_against_the_top_on_the_structures_mesh": 0.0, "parting_Al1–Br2_Å": 2.51, "bonded": "Br to 1 Al; Cl to 1 Al (×2)"}, "after": {"eV_against_the_top_on_the_structures_mesh": -1.18, "parting_Al1–Br2_Å": 3.96, "bonded": "Al to 4 Al and 1 Ti; Br to 2 Al; Cl to 1 Al (×3)"}}, "at_the_top": {"bonds_to_the_slab_Å": {"Br2–Al(s)": [2.5], "Cl3–Al(s)": [2.53], "Cl5–Al(s)": [2.34]}, "own_bonds_Å": {"Al1–Br2": 2.51, "Al1–Cl3": 2.23, "Al1–Cl4": 2.13, "Al1–Cl5": 2.33}, "bader_charge_e": -1.19, "bader_charges_e": {"Al1": 2.14, "Br2": -0.81, "Cl4": -0.79, "Cl5": -0.88}, "work_function_eV": {"clean": 4.29, "with_it": 5.04}, "largest_move_of_a_slab_atom_Å": 0.16, "wavenumbers_cm-1": "76i 27 29 44 57 101 112 134 138 171 184 242 317 339 489", "structure_Å": "Al1 0.00 0.00 2.70; Br2 -2.03 1.47 2.62; Cl3 1.52 1.63 2.67; Cl4 -0.60 -0.80 4.58; Cl5 1.59 -1.67 2.42; Al(s) -2.20 1.45 0.13; Al(s) 1.79 1.47 0.15; Al(s) 1.85 -1.39 0.10"}}, "run_times": ["a search for a fragment's poses with the learned potential PET-MAD (89 atoms): 494 s on 16 vCPUs (AMD EPYC).", "a search for a step's saddles with the learned potential PET-MAD (89 atoms): 2,157 s on 16 vCPUs (Intel Xeon).", "rev-vdW-DF2 search for a saddle and its ends in our DFT code, with the learned potential PET-MAD choosing the steps, 2 runs (89 atoms): 464 to 2,409 s each on 16 vCPUs (Intel Xeon).", "rev-vdW-DF2 relaxation of a slab in our DFT code (84 atoms): 24 s on 16 vCPUs (AMD EPYC).", "rev-vdW-DF2 single point on a slab in our DFT code, with a search for lower electronic states, 3 runs (84 to 89 atoms): 22 to 434 s each on 16 vCPUs (AMD EPYC, Intel Xeon).", "r²SCAN+rVV10 single point on a slab in our DFT code, with a search for lower electronic states, 2 runs (84 to 89 atoms): 122 to 211 s each on 16 vCPUs (AMD EPYC, Intel Xeon).", "optB88-vdW single point on a slab in our DFT code, with a search for lower electronic states, 2 runs (84 to 89 atoms): 37 to 51 s each on 16 vCPUs (AMD EPYC).", "RPBE single point on a slab in our DFT code, with a search for lower electronic states, 2 runs (84 to 89 atoms): 27 to 45 s each on 16 vCPUs (AMD EPYC).", "searches for saddles and their ends with a learned potential, and not DFT (89 atoms): 18 s on one shared H100.", "rev-vdW-DF2 force constants of an adsorbate by finite differences in our DFT code (89 atoms): 406 s on 16 vCPUs (AMD EPYC)."]}